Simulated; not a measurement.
{"formula": "LaAlO3", "space_group": "R-3c", "property": "point defect", "of": {"defect": "Mg on La's site"}, "method": {"name": "HSE06 supercell at one k-point, with the atoms relaxed from where r²SCAN left them after a search in PBEsol, and corrected for its size", "program": "VASP 6.6.1, with our DFT code for the band gap and the permittivities, and pydefect 0.10.1 for the correction", "known_error": "Only two deep acceptors' levels were checked, which were 0.06 and 0.13 eV deeper than measured; it binds localised holes less deeply than our study in r²SCAN, by up to 2 eV in the widest gaps; those tests had no relaxation in the hybrid."}, "notes": ["Charges from +1 to −1 were calculated, in a supercell of 80 atoms whose images lie 10.7 Å apart. There, at one mean-value k-point, away from Γ, VASP relaxed 16 defect structures with PBEsol, and then, with r²SCAN, the best at each charge that the defect held. A relaxation stops, often at its first step in the second functional, once it is predicted to gain under 4 meV more in the first or 8 meV in the second, and that gain is counted. One that runs out of steps may have up to 50 meV left. The size correction (after Kumagai and Oba) uses a static permittivity of 26 to 29 by axis.", "This Mg has no valence electron left to give once the defect's charge is −1, so at +1 the further holes are on the host's atoms. Only the nearest neighbours are listed, so longer bonds may be left out.", "The remaining notes are on the crystal's structure and ground state.", "The gap in r²SCAN is typically 20 to 30% too narrow, by our tests."], "caution": "Some of these results are doubtful; see the notes after them.", "values": {"host_band_gap_eV": 5.43, "stable_charges": null, "transition_levels": [{"charges": "+1/-1", "above_valence_band_eV": null, "below_conduction_band_eV": null}]}, "structure": {"cell": {"a": 5.368, "c": 13.11}, "sites": [["La", "6a", 0, 0, 0.25], ["Al", "6b", 0, 0, 0], ["O", "18e", 0.4704, 0, 0.25]], "relaxed_in": "r²SCAN", "starting_structure": "a measured one from the Crystallography Open Database"}, "ground_state": {"method": "r²SCAN", "program": "our DFT code", "energy_above_hull_meV_per_atom": 0, "magnetic_order": "none"}, "notes_on_the_results": {"notes": ["VASP then relaxed the perfect cell and three of the defect's structures in HSE06, on the same lattice. The perfect cell's atoms moved by up to 0.03 Å, which gained 0.05 eV, and the defect's structures were given the same moves beforehand. The valence-band top is the perfect cell's highest level, moved by r²SCAN's step from its k-point to the true top. The gap of 5.43 eV is HSE06's by our DFT code on r²SCAN's structure, plus the 0.12 eV by which relaxing widened it at the cell's k-point.", "With r²SCAN, VASP also ran the states that are stable or nearly so in a larger supercell, of 200 atoms whose images lie 14.2 Å apart, but not every run there finished and came to rest. So they all keep the first cell's energies.", "As the Fermi level rises through the gap, the defect's charge seems to go from +1 to −1. (+1/−1) isn't settled: at a charge of 0, the study in r²SCAN, with self-interaction taken out, traps its hole, and the hybrid binds it less than that study does, and by under 0.6 eV if at all, starting from a structure from that study. Whatever that state's energy, the charges +1 and −1 cross 0.68 eV above the valence-band top and 4.75 eV below the conduction-band bottom, so the acceptor level is at least that deep. The charge of +1 may not be stable at all, since the state at a charge of 0 may lie lower.", "Counting from the valence-band top, the study from r²SCAN's energies, in HSE06's gap of 5.31 eV on r²SCAN's structure, has (+1/0) unsettled at 0.37 eV; (0/−1) at 0.80 eV. That study's energy at a charge of 0 isn't plain r²SCAN's, whose self-interaction tends to spread a carrier. The trapped hole's energy is taken from its orbital, as calculated in the same structure without that carrier.", "At a charge of −1, it has 5 O at 2.08 to 2.21 Å, where La had 12 O at 2.49 to 2.88 Å (of which 7 O are now 2.96 to 3.37 Å away), and lies 0.8 Å off the site. At a charge of +1, it has 7 O at 2.17 to 2.88 Å, where La had 12 O at 2.49 to 2.88 Å (of which 5 O are now 2.91 to 3.35 Å away), and lies 0.6 Å off the site, and one O atom has moved 1.3 Å towards the defect's site, and two O have formed a bond of 1.49 Å.", "The defect's own relaxation in HSE06 gained 0.06 eV at +1 and 0.02 eV at −1. With self-interaction taken out, the study in r²SCAN traps a hole 0.80 eV from the valence-band top, at a charge of 0. Methods can differ by half an eV or more on such a carrier, even on one structure.", "At a charge of +1 at least one starting structure didn't settle, or rearranged the whole cell, and is left out. Much of the conduction-band bottom lies on La, whose 4f levels r²SCAN misplaces, so the defect's levels are less sure than usual.", "These further numbers aren't settled. A state at a charge of 0 isn't counted, since a carrier is bound less than in r²SCAN with its self-interaction taken out. If it is counted, then by HSE06's own states, at +1, 0 and −1, the metastable (0/−1) lies 0.48 eV above the valence-band top.", "HSE06 often makes so wide a gap too narrow, by a few tenths of an eV or, in the widest, by over 2 eV, so levels may lie further from one edge or both than is given, and one just inside the true gap may be missed."]}, "run_times": {"this_property": ["Our DFT code, r²SCAN single point (10 atoms, 108 k-points): 4 s on 4 vCPUs (AMD EPYC).", "Our DFT code, HSE06 single point with band energies (10 atoms, 4×4×4 k-mesh, bands at 1 k-point): 13 s on 16 vCPUs (AMD EPYC).", "Our DFT code, r²SCAN single point with band energies (10 atoms, 6×6×6 k-mesh, bands at 4 k-points): 5 s on 4 vCPUs (AMD EPYC).", "Our DFT code, r²SCAN DFPT Γ-point phonons, permittivity and Born charges with their ground state (10 atoms, 108 k-points, further k-points of its own for the field's response): 20 s on 16 vCPUs (Intel Xeon).", "pydefect, finite-size charge corrections, 34 runs: 1 to 4 s each on 4 vCPUs, summing to 1.7 min.", "Its runs, timed or not, include those on the perfect crystal, and the semilocal search for the defect's structures."]}}